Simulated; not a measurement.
{"formula": "BaSr2Fe2N4", "space_group": "Immm", "property": "magnetic ordering temperature, exchange couplings and magnons", "method": {"name": "r²SCAN linear response, with a classical Monte Carlo", "program": "The DFT code and UppASD 6.0.2"}, "notes": ["The spins are turned slightly, with all the electrons free to relax, and the energy is mapped on E = −Σ J e·e over pairs of unit vectors, so a positive J favours parallel spins.", "The Curie–Weiss temperature is much rougher than an ordering temperature, and can have the wrong sign where couplings compete.", "A coupling's neighbours are the number of such pairs that an atom of its first site has, on average.", "With the same couplings, quantum spins S would have mean-field and Curie–Weiss temperatures (S + 1)/S times as large as these classical ones.", "An element's sites are numbered as they come in the structure.", "The remaining notes are on the crystal's structure and ground state.", "r²SCAN can choose the wrong magnetic order, or give one to a crystal that really has none."], "caution": "The crystal's structure or ground state is in some doubt; see the notes after the results.", "structure": {"cell": {"a": 5.189, "b": 5.687, "c": 11.424}, "sites": [["Ba", "2a", 0, 0, 0], ["Sr", "4j", 0.5, 0, 0.2174], ["Fe", "4i", 0, 0, 0.3971], ["N", "4h", 0, 0.238, 0.5], ["N", "4i", 0, 0, 0.2454]], "relaxed_in": "r²SCAN", "starting_structure": "a calculated one, made by putting other elements into a structure from the Materials Project or the Crystallography Open Database and relaxing it with the learned potential PET-OMat"}, "values": {"neel_temperature_K": null, "mean_field_temperature_K": null, "curie_weiss_temperature_K": -1010, "model_keeps_the_order": true, "magnon_bandwidth_meV": null, "mean_spins_with_what_they_induce_μB": {"Fe": 2.03}, "chief_couplings": [{"pair": "Fe–Fe", "distance_Å": 2.35, "neighbours": 1, "spins": "opposed", "J_meV": -243.4}, {"pair": "Fe–Fe", "distance_Å": 5.11, "neighbours": 4, "spins": "half opposed", "J_meV": -0.7}, {"pair": "Fe–Fe", "distance_Å": 5.19, "neighbours": 2, "spins": "opposed", "J_meV": -3.9}, {"pair": "Fe–Fe", "distance_Å": 5.69, "neighbours": 4, "spins": "half opposed", "J_meV": -1.0}]}, "ground_state": {"method": "r²SCAN", "program": "dft", "energy_above_hull_meV_per_atom": 31, "magnetic_order": "antiferromagnetic"}, "notes_on_the_results": {"notes": ["In this calculation it is an insulator, with a gap of 0.48 eV. That is judged on a k-mesh, between whose points so narrow a gap may close. The moment on N2 (0.13 μB) counts as induced, and not as a spin. Induced moments are by Hirshfeld's partitioning.", "All of one atom's couplings add up to: Fe +251 meV. In such a sum each counts as positive where it favours this order. The model fades them out between 7 and 14 Å, and each sum is of the faded ones, though the chief couplings are given whole. In the model, parallel spins lie 255 meV per spin above this order, with the structure held.", "In the model this order is stable against every small turn, so no spiral, canting or other order lies lower.", "In a classical Monte Carlo (UppASD) it is disordered even at a twenty-fifth of the 971 K of mean field, so no ordering temperature or magnons are given. Its couplings of over a twentieth of the strongest join the spins only into small groups.", "The response is on a k-mesh of 100 points, with a smearing of 0.05 eV.", "For Cr, Mn, Fe and Ni, r²SCAN's couplings are usually too strong (judging by Alaei et al., arXiv:2504.15764). Classical spins order too low, which partly hides that in the temperature.", "The remaining notes are on the crystal's structure and ground state.", "Without a U, the gap in r²SCAN of a compound with moments on an open d shell can be several times too narrow."]}, "run_times": {"this_property": ["r²SCAN single point (18 atoms, 48 k-points, spin-polarised, light settings): 9 s on 16 vCPUs (AMD EPYC).", "r²SCAN single point with exchange couplings (18 atoms, 100 k-points, spin-polarised): 2.1 min on 16 vCPUs (Intel Xeon).", "UppASD, classical Heisenberg Monte Carlo temperature scan with the model's ground state and spin waves (4 spins and 270 couplings per cell, supercells of some thousands of spins): 28 s on 2 vCPUs (AMD EPYC).", "Together these used 37 vCPU-minutes."]}}